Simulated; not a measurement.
{"formula": "CsNiCr2O8", "space_group": "P-1", "property": "magnetic ordering temperature, exchange couplings and magnons", "method": {"name": "r²SCAN+U (U = 2.4 eV on Ni and 1 eV on Cr) fit to collinear orders' energies, with a classical Monte Carlo", "program": "The DFT code and UppASD 6.0.2", "known_error": "On oxides and fluorides with a U it was mostly too low, and came within a quarter of the measured ordering temperature for 7 of 9 in our first test but only 1 of 11 in a second, where it gave 0.1 to 2 times the measured one, and it was far too high for a ferromagnetic iodide."}, "notes": ["These values belong to the calculated collinear order, which may well not be the real one, and another order would have others.", "The couplings are from the energies of collinear orders, with the relaxed crystal held. 14 runs were made, in cells of up to 24 atoms. The k-meshes have 48 to 60 points.", "The model leaves out anisotropy, which can hold a collinear order against a small gain.", "The Curie–Weiss temperature is much rougher than an ordering temperature, and can have the wrong sign where couplings compete.", "A coupling's neighbours are the number of such pairs that an atom of its first site has, on average.", "With the same couplings, quantum spins S would have mean-field and Curie–Weiss temperatures (S + 1)/S times as large as these classical ones.", "With a U the couplings and magnons may still be too strong. Classical spins order too low, which can hide that in the temperature.", "The remaining notes are on the crystal's structure and ground state.", "In our tests on oxides, the gap in r²SCAN with a U missed measured ones by 0.5 eV on average, and was about as often too wide as too narrow.", "r²SCAN+U can choose the wrong magnetic order, or give one to a crystal that really has none."], "caution": "Some of these results are doubtful; see the notes after them.", "values": {"curie_temperature_K": null, "mean_field_temperature_K": null, "curie_weiss_temperature_K": 0.13, "model_keeps_the_order": false, "magnon_bandwidth_meV": null, "mean_spins_with_what_they_induce_μB": {"Ni": 1.0}, "chief_couplings": [{"pair": "Ni–Ni", "distance_Å": 5.05, "neighbours": 2, "J_meV": 0.4}, {"pair": "Ni–Ni", "distance_Å": 5.1, "neighbours": 2, "J_meV": 0.34}, {"pair": "Ni–Ni", "distance_Å": 5.16, "neighbours": 2, "J_meV": -0.73}]}, "structure": {"cell": {"a": 5.051, "b": 5.099, "c": 8.409, "alpha": 91.67, "beta": 90.34, "gamma": 118.95}, "sites": [["Cs", "1a", 0, 0, 0], ["Ni", "1b", 0, 0, 0.5], ["Cr", "2i", 0.3407, 0.678, 0.3061], ["O", "2i", 0.0567, 0.7397, 0.361], ["O", "2i", 0.2835, 0.3537, 0.3637], ["O", "2i", 0.3228, 0.0466, 0.6307], ["O", "2i", 0.3391, 0.6707, 0.1149]], "relaxed_in": "r²SCAN+U (U = 2.4 eV on Ni and 1 eV on Cr)", "starting_structure": "a calculated one from the Alexandria database"}, "ground_state": {"method": "r²SCAN+U", "program": "dft", "energy_above_hull_meV_per_atom": 69, "magnetic_order": "ferromagnetic", "kind_of_order_is_decided_in_this_method": false}, "notes_on_the_results": {"notes": ["They are fitted to E = −Σ J e·e over pairs of unit vectors, so a positive J favours parallel spins. There are 4 couplings, out to 8.4 Å, which take in those of longer bonds. Of the couplings, 1 is too small to tell from none, and taken as none. The fit misses the energies by 0.00 meV per spin, where those energies span 2.3 meV per spin. One of the orders lies 0.78 meV per spin below the calculated order.", "All of one atom's couplings add up to: Ni +0.03 meV.", "Cooled in UppASD, the model ends in a spiral or canted state, 0.82 meV per spin below this order. That gain is 97.9% of the cooled state's energy. In that state the Ni–Ni pairs at 5.10 Å that are parallel in this order have a mean cosine of −0.10, and the Ni–Ni pairs at 5.16 Å that are parallel in this order have a mean cosine of −0.88.", "In a classical Monte Carlo (UppASD) the cooled state orders at 1.5 K, against 6.4 K in mean field. Since that state isn't the collinear order that was calculated, neither of its temperatures is given as a value. In one direction its order has next to no stiffness, since its layers or chains are hardly coupled or since couplings cancel, and a lone layer or chain of such spins never quite orders. So the Monte Carlo's figure is only an estimate: the temperature at which the order spreads across the finite sample that was simulated, or across one of its layers. Whether and where the real crystal orders would depend on its anisotropy and on quantum fluctuations, which are left out.", "The remaining notes are on the crystal's structure and ground state.", "The crystal's relaxation began in space group P-3 with 12 atoms in the primitive cell, and didn't keep that symmetry.", "The magnetic order is undecided, since the lowest states are too close to rank with confidence."]}, "run_times": {"this_property": ["r²SCAN+U single point, 14 runs (24 atoms, spin-polarised): from 12 s to 47 s (both of those: 54 k-points) on 16 vCPUs, summing to 6.7 min.", "UppASD, classical Heisenberg Monte Carlo temperature scan with the model's ground state (1 spin and 3 couplings per cell, supercells of some thousands of spins): 37 s on 16 vCPUs (Intel Xeon).", "Together these used 2.0 vCPU-hours."]}}